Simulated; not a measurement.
{"series": "Ru(C2H5)Cp(CO)2* → Ru(C2H5)Cp(CO)* + CO* (Cp is cyclopentadienyl, C5H5) on Ru(0001)", "what_changes": "the layer that covers the face", "about": "These values are gathered from the members' own records, and the series may have further members that aren't given here. A pair of members is compared in the methods that have both. The methods disagree on it if two put it in opposite orders, each by more than any stated margin, and it's otherwise too close to tell if one is within that margin. Signs are counted likewise. A percentage is null where the mean size is within the margin. Agreement between methods doesn't show that they're right.", "quantities": [{"quantity": "the top above the free molecule, in eV", "methods_and_checks": ["Plane-wave PAW DFT. rev-vdW-DF2 made the structures and vibrations, from starts that learned potentials proposed, and r²SCAN+rVV10, optB88-vdW and RPBE are single points on those structures. optB88-vdW is close kin to rev-vdW-DF2, so their agreement shows little. RPBE has no dispersion, so it binds large fragments too weakly, to the slab and to each other. A star marks what is adsorbed. Energies are electronic, with no zero-point energy unless they say so. PET-MAD ran with D3 dispersion. A covered cell keeps its whole layer, and no barrier to getting through that is counted. Against 15 barriers of small molecules on Ru, Rh, Ir and NiAl, derived from measurements (three are those of functionals that match molecular beams, one of them RPBE), the mean absolute error was 0.41 eV (46% of the mean size) in rev-vdW-DF2, 0.50 (55%) in r²SCAN+rVV10, 0.35 (39%) in optB88-vdW and 0.16 (18%) in RPBE. On average rev-vdW-DF2 put the 7 from the gas 0.56 eV (77%) too low, the 5 splittings on the surface 0.29 eV (31%) too low and the 3 recombinations 0.28 eV (22%) too high. In rev-vdW-DF2, 29 differences between them of over 0.2 eV (0.87 on average) were 58% off, and 86% had the right sign. So rev-vdW-DF2 missed our pass mark (0.2 eV and 25%, with differences under 50% off and 85% right in sign). RPBE met it. Trends between faces are barely tested. No measured case had a halogen, a precursor or a large ligand, or was on Mo or a silicide. That check is of clean faces. Among spectators only two values were checked, water's binding among O on Ru and CO's barrier to burning among O on Rh (with 0.44 of a layer, against the measured 0.5), and the mean absolute error was 0.18 eV (20% of the mean size) in rev-vdW-DF2, 0.33 (37%) in r²SCAN+rVV10, 0.18 (21%) in optB88-vdW and 0.27 (30%) in RPBE. These are too few for a pass."], "members": [{"member": "none", "rev-vdW-DF2": -2.68, "r²SCAN+rVV10": -3.17, "optB88-vdW": -2.59, "RPBE": -0.29}, {"member": "(Cp)*, 2 in the cell, or 1.3 a nm² (Cp is cyclopentadienyl, C5H5)", "rev-vdW-DF2": -2.7, "r²SCAN+rVV10": -3.15, "optB88-vdW": -2.69, "RPBE": -0.08}, {"member": "(Cp)*, 3 in the cell, or 1.9 a nm² (Cp is cyclopentadienyl, C5H5)", "rev-vdW-DF2": -2.68, "r²SCAN+rVV10": -3.14, "optB88-vdW": -2.69, "RPBE": 0.19}, {"member": "C2H5*, 5 in the cell, or 3.1 a nm²", "note": "Its own record lists doubts.", "rev-vdW-DF2": -2.16, "r²SCAN+rVV10": -2.62, "optB88-vdW": -2.35, "RPBE": 0.68}, {"member": "NH*, 6 in the cell, or 3.8 a nm²", "rev-vdW-DF2": -1.99, "r²SCAN+rVV10": -2.4, "optB88-vdW": -1.88, "RPBE": 0.61}, {"member": "C2H5*, 8 in the cell, or 5.0 a nm²", "note": "Its own record lists doubts. ", "rev-vdW-DF2": -0.49, "r²SCAN+rVV10": -0.96, "optB88-vdW": -0.65, "RPBE": 3.23}, {"member": "O*, 8 in the cell, or 5.0 a nm²", "rev-vdW-DF2": -2.18, "r²SCAN+rVV10": -2.6, "optB88-vdW": -2.09, "RPBE": 0.35}, {"member": "CO*, 12 in the cell, or 7.5 a nm²", "rev-vdW-DF2": -2.23, "r²SCAN+rVV10": -2.61, "optB88-vdW": -1.92, "RPBE": 1.93}, {"member": "H*, 12 in the cell, or 7.5 a nm²", "rev-vdW-DF2": -2.51, "r²SCAN+rVV10": -2.98, "optB88-vdW": -2.44, "RPBE": -0.06}, {"member": "NH*, 12 in the cell, or 7.5 a nm²", "note": "Its own record lists doubts. ", "rev-vdW-DF2": -1.85, "r²SCAN+rVV10": -2.46, "optB88-vdW": -1.69, "RPBE": 1.28}, {"member": "H*, 16 in the cell, or 10.1 a nm²", "note": "Its own record lists doubts.", "rev-vdW-DF2": -2.32, "r²SCAN+rVV10": -2.76, "optB88-vdW": -2.23, "RPBE": 0.17}, {"member": "O*, 16 in the cell, or 10.1 a nm²", "note": "Its own record lists doubts.", "rev-vdW-DF2": -1.15, "r²SCAN+rVV10": -1.76, "optB88-vdW": -1.12, "RPBE": 1.73}], "agreement": {"margin": 0.05, "all methods but RPBE": {"on_each_member's_sign": {"agree": 12, "disagree": 0}, "on_each_pair's_order": {"agree": 57, "disagree": 3, "too_close_to_tell": 6}}, "all methods": {"on_each_member's_sign": {"agree": 3, "disagree": 9}, "on_each_pair's_order": {"agree": 51, "disagree": 11, "too_close_to_tell": 4}}, "r²SCAN+rVV10 against rev-vdW-DF2": {"on_each_member's_sign": {"agree": 12, "disagree": 0}, "on_each_pair's_order": {"agree": 59, "disagree": 1, "too_close_to_tell": 6}, "mean_difference": -0.472, "mean_absolute_difference_as_percent_of_the_mean_size": 22.7, "mean_absolute_difference_in_changes_between_members_as_percent_of_their_mean_size": 10.7}, "optB88-vdW against rev-vdW-DF2": {"on_each_member's_sign": {"agree": 12, "disagree": 0}, "on_each_pair's_order": {"agree": 58, "disagree": 2, "too_close_to_tell": 6}, "mean_difference": 0.05, "mean_absolute_difference_as_percent_of_the_mean_size": 5.3, "mean_absolute_difference_in_changes_between_members_as_percent_of_their_mean_size": 20.9}, "RPBE against rev-vdW-DF2": {"on_each_member's_sign": {"agree": 3, "disagree": 9}, "on_each_pair's_order": {"agree": 53, "disagree": 6, "too_close_to_tell": 7}, "mean_difference": 2.89, "mean_absolute_difference_as_percent_of_the_mean_size": 139.1, "mean_absolute_difference_in_changes_between_members_as_percent_of_their_mean_size": 81.2}}}]}